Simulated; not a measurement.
{"formula": "Ca4PdCu3", "space_group": "Pmm2", "property": "relaxed structure and formation energy", "method": {"name": "r²SCAN", "program": "dft", "known_error": "On alloys and other crystals with few anions or none in our tests, it missed measured formation enthalpies by 0.05 eV per atom and volumes by 1.5% on average. Its competing phases and elements may have used any of our builds. Put on one zero, their energies agreed within 0.13 meV per atom in nine of ten, but about one magnetic run in fifty ended in another state."}, "notes": ["A learned potential took the relaxation's first steps, and DFT finished it. No distortion of lower symmetry was looked for, except any that an order of spins or orbitals brings, so the crystal may be unstable against one.", "The hull is built from a list of measured and predicted phases of these elements, in the same method. Most of those were relaxed by a learned potential and then loosely by DFT, which in a few left the potential's cell as it was.", "In our tests the cohesive energies of 22 transition metals missed by 0.4 eV per atom on average, and a compound carries its elements' errors in proportion.", "The states at the Fermi level are averaged over about 0.1 eV.", "A label such as Ca1 counts that element's sites, in the structure's order.", "The formation energy is relative to fcc Ca, fcc Pd (ferromagnetic in r²SCAN, unlike the real metal; the moments lower that metal by about 10 meV per Pd atom) and fcc Cu.", "Our list of phases has no other structure of this formula, so none was compared."], "structure": {"cell": {"a": 4.134, "b": 4.232, "c": 10.783}, "sites": [["Ca", "1a", 0, 0, 0], ["Ca", "1b", 0, 0.5, 0.2868], ["Ca", "1c", 0.5, 0, 0.5069], ["Ca", "1d", 0.5, 0.5, 0.7857], ["Pd", "1a", 0, 0, 0.7119], ["Cu", "1b", 0, 0.5, 0.5785], ["Cu", "1c", 0.5, 0, 0.2007], ["Cu", "1d", 0.5, 0.5, 0.0883]], "relaxed_in": "r²SCAN", "before_relaxation": {"source": "a calculated one from the Alexandria database", "space_group": "Pmm2", "cell": {"a": 4.121, "b": 4.303, "c": 10.823}, "sites": [["Ca", "1a", 0, 0, 0], ["Ca", "1b", 0, 0.5, 0.2874], ["Ca", "1c", 0.5, 0, 0.5076], ["Ca", "1d", 0.5, 0.5, 0.7852], ["Pd", "1a", 0, 0, 0.7141], ["Cu", "1b", 0, 0.5, 0.5766], ["Cu", "1c", 0.5, 0, 0.2044], ["Cu", "1d", 0.5, 0.5, 0.0857]]}}, "values": {"formation_energy_eV_per_atom": -0.266, "energy_above_hull_meV_per_atom": 8, "cohesive_energy_eV_per_atom": 3.28, "band_gap_eV": 0.0, "states_at_fermi_level_per_eV_per_atom": 0.4, "unenhanced_sommerfeld_coefficient_mJ_per_K2_per_mol_of_atoms": 0.95, "density_g_per_cm3": 4.03, "volume_Å3_per_atom": 23.58, "magnetic_order": "none", "dimensions_of_bonding": 3, "is_polar": true, "nearest_neighbours_Å": {"Cu–Cu": 2.44, "Pd–Cu": 2.56, "Ca–Cu": 2.97, "Ca–Pd": 3.03}, "neighbours": {"Ca1": "6 Cu (2 at 2.99 and 4 at 3.11 Å), 1 Pd at 3.11 Å and 6 Ca at 3.75 Å", "Ca2": "7 Cu (2 at 2.97, 4 at 3.10 and 1 at 3.15 Å) and 6 Ca (2 at 3.75 and 4 at 3.79 Å)", "Ca3": "2 Pd at 3.03 Å, 5 Cu (4 at 3.06 and 1 at 3.30 Å) and 6 Ca (2 at 3.68 and 4 at 3.79 Å)", "Ca4": "3 Cu (2 at 3.04 and 1 at 3.26 Å), 4 Pd at 3.06 Å and 6 Ca (2 at 3.68 and 4 at 3.75 Å)", "Pd": "2 Cu at 2.56 Å (112° apart) and 7 Ca (2 at 3.03, 4 at 3.06 and 1 at 3.11 Å)", "Cu1": "2 Pd at 2.56 Å (112° apart) and 7 Ca (2 at 3.04, 4 at 3.06 and 1 at 3.15 Å)", "Cu2 and Cu3": "2 Cu at 2.44 Å (120° apart) and 7 Ca at 2.97 to 3.30 Å"}, "lowest_mixture_of_other_formulas": [{"formula": "Ca5Pd2", "space_group": "C2/c", "share_of_atoms": 0.438, "formation_energy_eV_per_atom": -0.484, "structure_is_from": "the Materials Project"}, {"formula": "CaCu5", "space_group": "P6/mmm", "share_of_atoms": 0.281, "formation_energy_eV_per_atom": -0.115, "structure_is_from": "the Materials Project"}, {"formula": "CaCu", "space_group": "P2_1/m", "share_of_atoms": 0.281, "formation_energy_eV_per_atom": -0.108, "structure_is_from": "the Materials Project"}], "energy_above_that_mixture_meV_per_atom": 8}, "notes_on_the_results": {"notes": ["The relaxed crystal is itself among the listed phases, one from Alexandria.", "No lower state came from starting with parallel spins."]}, "run_times": {"relaxation_and_ground_state": ["The learned potential PET-MAD, first guess at the structure, which DFT may not use (8 atoms): 11 s on 4 vCPUs (AMD EPYC).", "r²SCAN single point, 5 runs (8 atoms): from 14 s (160 k-points, light settings) to 29 s (432 k-points) on 4 vCPUs, summing to 2.1 min.", "r²SCAN relaxation, 2 runs (8 atoms): 14 s (196 k-points, 4 steps) and 19 s (432 k-points, 5 steps) on 16 vCPUs (AMD EPYC).", "r²SCAN single point with band energies (8 atoms, 240 k-points, bands at 203 k-points): 13 s on 16 vCPUs (AMD EPYC).", "Together these used 21 vCPU-minutes."]}}